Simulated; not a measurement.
{"formula": "CuInSeS", "space_group": "Cc", "property": "refractive index and optical absorption", "method": {"name": "r²SCAN by independent particles, moved to HSE06's gap, without excitons, local fields, phonons or spin–orbit coupling", "program": "dft", "known_error": "In our tests on 54 crystals with direct gaps over 1.2 eV, it missed the refractive index measured below the gap by 3% on average, while Abbe numbers were about a quarter too high, and absorption near the edge was often only half the measured."}, "notes": ["The onsets share the error of HSE06's gap. In our tests on 80 compounds of Cu or Ag, HSE06 missed the measured gap by 0.35 eV on average, and was usually too narrow.", "The remaining notes are on the crystal's structure and ground state.", "r²SCAN puts Cu's and Ag's filled d levels too high, so such a compound's gap is typically 0.6 to 1.1 eV too narrow, and can close."], "caution": "Some of these results are doubtful; see the notes after them.", "values": {"refractive_index_at_long_wavelengths": 2.89, "electronic_permittivity": 8.35, "refractive_index_at_589_nm": 3.02, "refractive_index_at_589_nm_by_polarisation": {"perpendicular to the ab plane": 2.98, "along b": 3.04, "along a": 3.04}, "birefringence_at_long_wavelengths": 0.053, "birefringence_at_589_nm": 0.062, "abbe_number": null, "onset_of_direct_absorption_at_1_per_μm_eV": 1.03, "onset_above_band_gap_eV": 0.02, "onset_of_direct_absorption_at_10_per_μm_eV": 2.17, "direct_absorption_at_589_nm_per_μm": 9.4, "efficiency_of_an_ideal_solar_cell_0.5_μm_thick_by_direct_absorption_percent": 30.7}, "structure": {"cell": {"a": 8.006, "b": 8.007, "c": 6.958, "beta": 125.06}, "sites": [["Cu", "4a", 0, 0.1088, 0], ["In", "4a", 0.0193, 0.3709, 0.4992], ["Se", "4a", 0.3713, 0.1419, 0.2489], ["S", "4a", 0.401, 0.3873, 0.7497]], "relaxed_in": "r²SCAN", "starting_structure": "a calculated one from the Open Quantum Materials Database"}, "ground_state": {"method": "r²SCAN", "program": "dft", "energy_above_hull_meV_per_atom": 2, "magnetic_order": "none"}, "notes_on_the_results": {"notes": ["Every transition is moved up by 0.76 eV, which makes the least direct gap 1.01 eV, as in HSE06. That is also its band gap.", "The transition across r²SCAN's least direct gap, at Γ, is allowed: its Kane energy 2|p|²/m is 2.81 eV, as a mean over polarisations. That is summed over the 2 transitions within about 0.03 eV of the lowest. Another strong transition lies only 0.07 eV higher, and isn't counted.", "The polarisations' onsets lie close together: their spread, from where one reaches 1 per μm to where all do, is 0.06 eV.", "Up to 8 eV, the mean ε₂, smoothed, has peaks of 6.5 at 2.8 eV, 6.3 at 4.9 eV, 8.7 at 5.9 eV and 8.0 at 7.7 eV.", "Light of 589 nm lies above the direct gap, so the index there is the real part of a complex one, which we haven't tested and which can change fast with the wavelength. The mean index rises by 0.2310 from 656 to 486 nm, for an Abbe number of 8.7, which doesn't count, since the crystal absorbs at or near those wavelengths.", "Sunlight (AM1.5G) offers 47.8 mA/cm² above the band gap of 1.01 eV, of which a film 500 nm thick on a mirror, with no reflection at its front, absorbs 46.5. With only the radiative loss of a perfect absorber with that gap, a film's efficiency would be 30.7%. That is as uncertain as the absorption near the edge.", "The shift exceeds the gap that it corrects, so the strength of the absorption near the edge is uncertain."]}, "run_times": {"this_property": ["HSE06 single point with band energies (8 atoms, 75 k-points, bands at 1 k-point): 33 s on 16 vCPUs (AMD EPYC).", "r²SCAN single point with independent-particle optics, 2 runs (8 atoms, 180 k-points): 25 s (1 k-point for the optics, 11 empty bands) and 14 min (35 empty bands) on 4 vCPUs (AMD EPYC).", "Together these used 65 vCPU-minutes."]}}